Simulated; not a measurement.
{"formula": "EuAuSn", "space_group": "Imm2", "property": "Mössbauer parameters", "of": {"nucleus": "197Au"}, "method": {"name": "r²SCAN", "program": "dft", "known_error": "Those of linear gold(I) were 11 to 38% too small, and those of square-planar gold(III) up to 1.9 mm/s off, most of all where the measured one is near zero. These runs use the DFT code's usual PAW data, as the ground state did."}, "notes": ["The hyperfine field rests on the calculated magnetic order, leaves out its orbital and dipolar parts, which can be as large, and isn't given as a value. It has hardly been tested at this nucleus, and may be several times off.", "Spin–orbit coupling is left out, which can move the gradients at and beside Eu, Au and Sn. In our tests it moved some heavy elements' by next to nothing, and Bi's in Bi₂Se₃ by over half.", "The gradients are those of the magnetic state, whose order, uneven filling of the orbitals or slight distortion can give a site a gradient or an asymmetry that the structure's symmetry forbids.", "The line was fitted to shifts from −1.47 to +2.45 mm/s, so one outside that range may be further off.", "The remaining notes are on the crystal's structure and ground state.", "r²SCAN puts Eu's filled 4f levels too high, which narrows the gap of a compound of divalent Eu or closes it, and its volume can be 5% too small.", "r²SCAN can choose the wrong magnetic order in a metal."], "caution": "The crystal's structure or ground state is in some doubt; see the notes after the results.", "structure": {"cell": {"a": 4.807, "b": 38.324, "c": 8.234}, "sites": [["Eu", "2a", 0, 0, 0], ["Eu", "2b", 0, 0.5, 0.0838], ["Eu", "4d", 0, 0.0986, 0.0744], ["Eu", "4d", 0, 0.1999, 0.0038], ["Eu", "4d", 0, 0.3004, 0.0806], ["Eu", "4d", 0, 0.3989, 0.0092], ["Au", "4d", 0, 0.0448, 0.375], ["Au", "4d", 0, 0.1406, 0.7083], ["Au", "4d", 0, 0.2559, 0.7079], ["Au", "4d", 0, 0.3448, 0.7089], ["Au", "4d", 0, 0.4402, 0.3767], ["Sn", "4d", 0, 0.0593, 0.7043], ["Sn", "4d", 0, 0.1601, 0.3777], ["Sn", "4d", 0, 0.2397, 0.3767], ["Sn", "4d", 0, 0.3591, 0.3799], ["Sn", "4d", 0, 0.4605, 0.7066]], "relaxed_in": "r²SCAN", "starting_structure": "a measured one from the Crystallography Open Database"}, "values": {"sites": {"Au1": {"isomer_shift_mm_per_s": null, "quadrupole_splitting_mm_per_s": 4.17, "Vzz_1e21_V_per_m2": 39.3, "asymmetry": 0.03, "Vzz_axis": "at 87° to its shortest bond (to Sn)", "contact_hyperfine_field_T": null}, "Au2": {"isomer_shift_mm_per_s": null, "quadrupole_splitting_mm_per_s": 1.64, "Vzz_1e21_V_per_m2": 15.2, "asymmetry": 0.28, "Vzz_axis": "towards a neighbouring Sn", "contact_hyperfine_field_T": null}, "Au3": {"isomer_shift_mm_per_s": null, "quadrupole_splitting_mm_per_s": 4.42, "Vzz_1e21_V_per_m2": 41.6, "asymmetry": 0.08, "Vzz_axis": "at 88° to its shortest bond (to Sn)", "contact_hyperfine_field_T": null}, "Au4": {"isomer_shift_mm_per_s": null, "quadrupole_splitting_mm_per_s": 4.01, "Vzz_1e21_V_per_m2": 37.8, "asymmetry": 0.01, "Vzz_axis": "at 86° to its shortest bond (to Sn)", "contact_hyperfine_field_T": null}, "Au5": {"isomer_shift_mm_per_s": null, "quadrupole_splitting_mm_per_s": 1.7, "Vzz_1e21_V_per_m2": 15.9, "asymmetry": 0.23, "Vzz_axis": "towards a neighbouring Sn", "contact_hyperfine_field_T": null}}}, "ground_state": {"method": "r²SCAN", "program": "dft", "energy_above_hull_meV_per_atom": 0, "magnetic_order": "antiferromagnetic", "kind_of_order_is_decided_in_this_method": false}, "notes_on_the_results": {"notes": ["The parameters are for atoms at rest. Velocities are for the γ ray of 77.3 keV. The splitting has the sign of eQVzz, for the ground level's tabulated quadrupole moment Q of +547 mb (Stone, IAEA, INDC(NDS)-0833, 2021). A site's number counts its element's sites in the structure's order.", "At Au1 the isomer shift comes out as +3.70 mm/s.", "At Au1 the calculation gives a contact hyperfine field of size 5.1 T.", "At Au2 the isomer shift comes out as +3.36 mm/s.", "At Au2 the calculation gives a contact hyperfine field of size 6.6 T.", "At Au3 the isomer shift comes out as +3.70 mm/s.", "At Au3 the calculation gives a contact hyperfine field of size 5.5 T.", "At Au4 the isomer shift comes out as +3.69 mm/s.", "At Au4 the calculation gives a contact hyperfine field of size 5.2 T.", "At Au5 the isomer shift comes out as +3.38 mm/s.", "At Au5 the calculation gives a contact hyperfine field of size 6.0 T.", "By Löwdin's projections in the DFT code, Au1's d orbitals hold 9.63 electrons, and dxy + dx²−y² − (dxz + dyz)/2 − dz² is −0.06, with z along the axis of Vzz; Au3's d orbitals hold 9.64 electrons, and dxy + dx²−y² − (dxz + dyz)/2 − dz² is −0.05, with z along the axis of Vzz; Au4's d orbitals hold 9.63 electrons, and dxy + dx²−y² − (dxz + dyz)/2 − dz² is −0.05, with z along the axis of Vzz. These counts move charge from anions to cations, so they compare only between sites with like neighbours, and to about 0.03 electron. A positive imbalance makes Vzz more positive, but uneven p orbitals, which aren't counted, often outweigh it.", "The isomer shift is against a source in Pt, from the density at the nucleus by a straight line that is fitted to the measured shifts of 12 sites. It misses those by nearly a fifth of their range, so the shift isn't given as a value.", "The remaining notes are on the crystal's structure and ground state.", "The magnetic order is undecided, since the lowest states are too close to rank with confidence.", "Spin–orbit coupling takes the ground state's density of states at the Fermi level from 0.50 to 0.91 per eV per atom. So large a change may come from a sharp peak, and is then unreliable."]}, "run_times": {"this_property": ["r²SCAN single point with electric field gradients (60 atoms, 80 k-points, spin-polarised): 13 min on 60 vCPUs (Intel Xeon).", "r²SCAN single point with electric field gradients on a coarser k-mesh as a check (60 atoms, 60 k-points, spin-polarised): 11 min on 60 vCPUs (Intel Xeon).", "r²SCAN single point (60 atoms, 60 k-points, spin-polarised): 33 min on 32 vCPUs (Intel Xeon).", "Together these used 42 vCPU-hours."]}}